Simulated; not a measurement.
{"formula": "Be4B", "space_group": "P4/nmm", "property": "relaxed structure and ground state", "method": {"name": "r²SCAN+D4", "program": "dft", "in_general": "The crystal is relaxed with density functional theory in a plane-wave PAW code, using r²SCAN+D4, with spin. That is r²SCAN, a meta-GGA functional, with the D4 correction for dispersion forces. DFT starts from a learned potential's guess (PET-MAD or PET-OMat) where that lies near the starting structure, and from the starting structure too where the guess goes far. A few collinear magnetic orders are tried wherever a moment survives, and the relaxation keeps the starting symmetry unless such an order lowers it. All this is at 0 K, for perfectly ordered crystals, without zero-point energy, spin–orbit coupling or a Hubbard U. D4 adds an attraction between pairs of atoms, whose strength goes by their elements, their numbers of neighbours and their estimated charges, and a term for triples. For many elements the pairs' strength can change abruptly with the number of neighbours, which put steps of up to 40 meV per atom in the energies of their measured crystals as we scaled the cells. Such steps turned up with Be, Na, Mg, K, Ca, Cr, Mn, Fe, Co, Ni, Rb, Sr, Tc, Ru, Pd, In, Sn, Cs, Ba, Eu, Re, Os, Tl and Pb, though seldom with some of them. Smaller ones, of up to about 7 meV per atom, also turned up with some of the other elements, most often Mo and W."}, "notes": ["The dispersion term of r²SCAN+D4 can change abruptly with an atom's number of neighbours. As we scaled measured crystals' cells, this put steps of up to 23 meV per atom in the energies of some with Be. We didn't check this crystal or its elements' references for such a step. One could make its cell and energy wrong."], "structure": {"origin_choice": 2, "cell": {"a": 3.34, "c": 6.98}, "sites": [["Be", "2a", 0.75, 0.25, 0], ["Be", "2c", 0.25, 0.25, 0.4809], ["Be", "4f", 0.75, 0.25, 0.3052], ["B", "2c", 0.25, 0.25, 0.1693]], "relaxed_in": "r²SCAN+D4", "starting_structure": "a measured one from the Crystallography Open Database", "before_relaxation": {"space_group": "P4/nmm", "origin_choice": 2, "cell": {"a": 3.369, "c": 7.05}, "sites": [["Be", "2a", 0.75, 0.25, 0], ["Be", "2c", 0.25, 0.25, 0.481], ["Be", "4f", 0.75, 0.25, 0.304], ["B", "2c", 0.25, 0.25, 0.169]]}}, "values": {"volume_Å3_per_atom": 7.78, "density_g_per_cm3": 2.0, "formation_energy_eV_per_atom": -0.02, "band_gap_eV": 0.0, "magnetic_order": "none"}, "measured": ["Measured at an unlisted temperature: a = 3.369 Å and c = 7.050 Å (Becher and Schäfer, Zeitschrift für anorganische und allgemeine Chemie, 1962; COD 1511458). The relaxed volume is 2.7% smaller. In the measured cell, the relaxed fractional coordinates put every atom within 0.01 Å of its measured place."], "notes_on_the_results": {"notes": ["Relaxed Be₄B: space group P4/nmm, 10 atoms in the primitive cell, 7.78 Å³ per atom, 2.00 g/cm³", "Neighbours: Be1 has 4 B at 2.05 Å and 6 Be (2 at 2.13 and 4 at 2.36 Å) [BeB₄ tetrahedron]. Be2 has 12 Be (4 at 2.07, 4 at 2.24 and 4 at 2.38 Å) and 1 B at 2.18 Å. Be3 has 2 B at 1.92 Å and 9 Be at 2.07 to 2.36 Å. B has 9 Be (4 at 1.92, 4 at 2.05 and 1 at 2.18 Å).", "Formation energy: −0.020 eV per atom, from hcp Be (space group P6_3/mmc) and α-rhombohedral B (space group R-3m).", "Magnetism: no moments survive from a start with parallel spins.", "Band gap (r²SCAN+D4): none, so it is a metal. The density of states at the Fermi level, averaged over about 0.1 eV, is 0.09 per eV per atom."]}, "run_times": {"this_calculation": ["r²SCAN+D4 single point, 4 runs (10 atoms): from 5 s (432 k-points, light settings) to 9 s (1,152 k-points) on 4 vCPUs (Intel Xeon), summing to 29 s.", "r²SCAN+D4 relaxation (10 atoms, 486 k-points, 6 steps): 13 s on 4 vCPUs (Intel Xeon).", "r²SCAN+D4 relaxation (10 atoms, 1,152 k-points, 7 steps): 5 s on 16 vCPUs (AMD EPYC).", "r²SCAN+D4 single point with band energies (10 atoms, 576 k-points, bands at 270 k-points): 4 s on 16 vCPUs (AMD EPYC).", "Together these used 5.2 vCPU-minutes."]}}